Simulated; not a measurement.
{"formula": "BiZn2O2(PO4)", "space_group": "Pnma", "property": "electronic permittivity and Born charges", "method": {"name": "HSE06 perturbation theory, with the ions held, on the structure from r²SCAN", "program": "dft", "known_error": "In our tests of HSE06 on 19 crystals without moments, the electronic permittivity was typically 2% from the measured one, and at worst 35% too low."}, "notes": ["Those differ slightly, which adds to the error of any difference between the runs, and can by itself fail a check.", "The indices and the reflectance, at normal incidence, hold well below the gap and above the vibrations, and the polarisability is by Clausius and Mossotti's relation. A single permittivity is a mean over directions, and the single index and the reflectance follow from the mean electronic permittivity. The principal indices are listed lowest first, and the birefringence is their spread.", "Tensors have x along a and y in the plane of a and b, and a Born tensor is that of the atom at its site's listed position, with a row for each direction of the field. An element's sites are numbered in the structure's order.", "The structure's stability wasn't tested in HSE06.", "The values leave out spin–orbit coupling.", "The remaining notes are on the crystal's structure and ground state.", "With spin–orbit coupling a gap in r²SCAN is usually too narrow, so it needn't be nearer the real one than the gap without."], "caution": "Some of these results are doubtful; see the notes after them.", "values": {"electronic_permittivity": 3.61, "refractive_index": 1.9, "principal_refractive_indices": [1.85, 1.88, 1.968], "birefringence": 0.118, "reflectance_below_the_gap": 0.096, "electronic_polarisability_Å3_per_formula_unit": 13.6, "electronic_permittivity_tensor": [[3.42, 0, 0], [0, 3.87, 0], [0, 0, 3.53]], "born_charges_e": [{"site": "Bi", "mean": 3.68, "tensor": [[3.18, 0, 0.58], [0, 4.69, 0], [0.46, 0, 3.18]]}, {"site": "Zn1", "mean": 2.39, "tensor": [[2.29, 0, 0.47], [0, 2.26, 0], [0.5, 0, 2.62]]}, {"site": "Zn2", "mean": 2.39, "tensor": [[2.03, 0, -0.38], [0, 2.44, 0], [-0.4, 0, 2.69]]}, {"site": "P", "mean": 3.65, "tensor": [[3.58, 0, 0.38], [0, 3.97, 0], [0.03, 0, 3.39]]}, {"site": "O1", "mean": -1.92, "tensor": [[-1.94, 0, 0.01], [0, -1.2, 0], [0.17, 0, -2.61]]}, {"site": "O2", "mean": -1.96, "tensor": [[-2.27, 0, -0.78], [0, -1.74, 0], [-0.72, 0, -1.89]]}, {"site": "O3", "mean": -2.15, "tensor": [[-1.79, 0.26, -0.04], [0.89, -2.72, 0.07], [-0.02, 0.12, -1.94]]}, {"site": "O4", "mean": -1.96, "tensor": [[-1.64, -0.62, -0.01], [-0.66, -2.49, 0.09], [0.06, 0.15, -1.75]]}]}, "structure": {"cell": {"a": 11.909, "b": 5.282, "c": 7.805}, "sites": [["Bi", "4c", 0.0994, 0.25, 0.0137], ["Zn", "4c", 0.3983, 0.25, 0.1938], ["Zn", "4c", 0.4083, 0.25, 0.7996], ["P", "4c", 0.1984, 0.25, 0.4744], ["O", "4c", 0.2449, 0.25, 0.2907], ["O", "4c", 0.293, 0.25, 0.6062], ["O", "8d", 0.0057, 0.5027, 0.8277], ["O", "8d", 0.1259, 0.0067, 0.494]], "relaxed_in": "r²SCAN", "starting_structure": "a calculated one from the Materials Project"}, "ground_state": {"method": "r²SCAN", "program": "dft", "energy_above_hull_meV_per_atom": 11, "magnetic_order": "none"}, "notes_on_the_results": {"notes": ["The field's k-mesh was a little too coarse. So HSE06's response is corrected by two thirds of the change that r²SCAN shows from that mesh to a converged one, since HSE06's electronic permittivity changed by about that share in our tests. Uncorrected, the mean electronic permittivity is 3.58.", "The remaining notes are on the crystal's structure and ground state.", "The ground state's band edges weren't searched for again with spin–orbit coupling, so its gap with that may be too wide.", "Without spin–orbit coupling, a wide gap in r²SCAN of an oxide of Bi is typically within about 10% of the measured edge of absorption."]}, "run_times": {"this_property": ["HSE06 single point (40 atoms, 6 k-points): 21 s on 16 vCPUs (AMD EPYC).", "HSE06 DFPT permittivity and Born charges with their ground state (40 atoms, 6 k-points): 20 min on 16 vCPUs (AMD EPYC).", "r²SCAN DFPT permittivity and Born charges with their ground state (40 atoms, 6 k-points): 1.8 min on 16 vCPUs (AMD EPYC).", "r²SCAN DFPT permittivity and Born charges with their ground state (40 atoms, 24 k-points, further k-points of its own for the field's response): 59 s on 16 vCPUs (AMD EPYC).", "Together these used 6.1 vCPU-hours."]}}